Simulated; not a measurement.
{"formula": "Ti3V3C", "space_group": "Fd-3m", "property": "magnetic ground state among collinear orders", "method": {"name": "r²SCAN", "program": "dft", "known_error": "On metals of V to Ni other than oxides and halides in our tests, it told rightly whether a magnet has a net moment or is an antiferromagnet in 82 of 96, made strong magnets' net moments 14% too large on average, and gave moments to 13 of 22 that have no magnetic order. Its competing phases and elements may have used any of our builds. Put on one zero, their energies agreed within 0.13 meV per atom in nine of ten, but about one magnetic run in fifty ended in another state."}, "notes": ["The moments are spins alone, and a site's is that within a sphere whose radius is about 0.4 of its atom's shortest bond.", "A label such as V1 counts that element's sites, in the structure's order.", "Moments that are too large can reverse the polarisation's sign, as they do in iron.", "In our tests r²SCAN made most magnetic metals' net moments too large, a few by over half. A weak moment can be several times too large, and even a large one may not be real."], "caution": "Some of these results are doubtful; see the notes after them.", "structure": {"origin_choice": 2, "cell": {"a": 11.544}, "sites": [["Ti", "48f", 0.4395, 0.125, 0.125], ["V", "16c", 0, 0, 0], ["V", "32e", 0.2068, 0.2068, 0.2068], ["C", "16d", 0.5, 0.5, 0.5]], "relaxed_in": "r²SCAN", "starting_structure": "a calculated one from the Alexandria database"}, "values": {"magnetic_order": "ferromagnetic", "kind_of_order_is_decided_in_this_method": true, "net_moment_μB_per_formula_unit": 0.67, "magnetisation_T": 0.081, "site_moments_μB": {"V1": 0.85, "V2": -0.24}, "spin_polarisation_at_fermi_level_percent": -11, "list_of_orders": [{"order": "parallel spins", "energy_meV_per_magnetic_atom": 0}, {"order": "spins opposed in 2/3 of the V1–V2 pairs at 2.49 Å (0.2 to 0.5 μB on only 2/3 of the V)", "energy_meV_per_magnetic_atom": 22}, {"order": "no moments", "energy_meV_per_magnetic_atom": 33}]}, "ground_state": {"method": "r²SCAN", "program": "dft", "energy_above_hull_meV_per_atom": 115}, "notes_on_the_results": {"notes": ["By their coarse meshes of k-points, the list's energies can be several meV off.", "The polarisation is averaged over about 0.1 eV, and is negative since it favours the minority spin.", "This is the lowest state found from six collinear starts. The list's distances and energies, per magnetic atom, are from rougher runs with fewer k-points, on the structure relaxed from parallel spins. With the two compared states relaxed and with the full k-points, the best other state lies 23 meV per magnetic atom higher. The atoms that count as magnetic here are 1/3 of the V."]}}